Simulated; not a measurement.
{"material": "amorphous Sb₃₈Ge₂₃S₃₉", "family": "selector and phase-change alloys", "design": {"base": "Sb", "second": "Ge", "second_percent": 23, "third": "S", "third_percent": 39, "fourth": null, "fourth_percent": 0}, "nominal_atomic_percent": {"Ge": 23.0, "S": 39.0, "Sb": 38.0}, "method": "One cell of this glass, which learned potentials quenched from the melt and DFT then relaxed. One cell's values scatter about the glass's. The melts were cooled under a load, which was chosen to bring six trial glasses near their measured densities. So fast a quench leaves more disorder than a real glass has, and the composition may really crystallise or unmix. VASP then calculated the cells in r²SCAN+rVV10 at one k-point, without spin. A cell counts as relaxed if no force is over 0.15 eV/Å. A learned potential proposes how the ions follow a strain or a field, and directions in which it slides are pinned. That can leave one cell's modulus a fifth too high. The moduli are Voigt's averages, an upper bound. Neighbours are counted within 0.4 Å of the sum of their covalent radii but not across four-membered rings, and their means are over the atoms. The mean bond length averages each kind of bond's median. The formation energy is from the elements' crystals and molecules, whose runs had their own cutoff and k-meshes, with no correction. The electrons' responses are plain r²SCAN's. The spectrum is of independent electrons on a finer mesh, with the empty bands raised by HSE06's shift. Tauc's line is fitted where α is 100,000 to 400,000 per cm. The index is at 1550 nm, from that spectrum alone. The index leaves out the defects' absorption, below the Tauc gap or under 0.25 eV in r²SCAN. A nearly gapless cell's index can be a fifth from the others'.", "check_against_measurements": {"summary": "Against measurements on chalcogenide films and glasses, this method's mean error, and its root-mean-square error in a change, were: density 3% low and 4% (32 cases, and 1 with no value); Young's modulus 14% low and 20% (32 cases); index 7% high and 11% (18 cases); dielectric constant κ 4% high and 24% (8 cases, and 2 with no value); Tauc gap 22% low and 29% (27 cases). Over amorphous materials of all sorts, they were 1% high and 2% for 50 bond lengths, and 1% high and 13% for 53 coordination numbers. Between like materials the Tauc gap did no better than predicting no change. There were too few cases to judge dielectric constant κ. No formation energy or thermal conductivity was compared.", "properties": {"density": {"bar": "met", "least_change_taken_as_resolved": "10%"}, "Young's modulus": {"bar": "missed, with an error in a change of 20%, against a bar of 13% and 44% for predicting no change", "least_change_taken_as_resolved": "22%"}, "refractive index": {"bar": "missed, with an error in a change of 11%, against a bar of 3.5% and 22% for predicting no change", "least_change_taken_as_resolved": "13%"}, "mean bond length": {"bar": "missed, with an error in a change of 2.7% among films, against a bar of 2% and 22% for predicting no change", "least_change_taken_as_resolved": "4%"}, "mean coordination number": {"bar": "missed, with an error in a change of 13% (15% among films), against a bar of 10% and 69% for predicting no change", "least_change_taken_as_resolved": "17%"}}, "failed": {"Tauc gap, between like materials": "an error in a change of 29%, against a bar of 9% and 24% for predicting no change"}}, "atoms_in_the_cell": {"Ge": 23, "S": 39, "Sb": 38}, "density_g_per_cm3": 4.587, "youngs_modulus_gpa": 30.057, "mean_coordination": 2.88, "mean_bond_length_angstrom": 2.552, "formation_energy_ev_per_atom": -0.081, "bulk_modulus_gpa": 20.712, "shear_modulus_gpa": 11.945, "failures": [], "structure_from_the_learned_potential": {"cubic_cell_side_angstrom": 13.926, "positions_angstrom": {"Ge": [[12.915, 6.762, 1.186], [3.31, 1.648, 3.994], [1.817, 12.583, 12.744], [1.005, 13.653, 10.59], [12.373, 8.626, 5.793], [12.776, 12.866, 1.462], [6.237, 3.134, 3.406], [1.07, 3.896, 0.263], [10.255, 1.99, 9.957], [4.251, 9.027, 3.63], [10.684, 4.425, 0.158], [7.441, 10.055, 3.561], [0.009, 6.347, 3.488], [11.403, 9.166, 11.311], [1.33, 2.908, 2.812], [8.566, 0.232, 10.365], [2.764, 5.472, 9.847], [7.867, 13.491, 8.115], [7.178, 6.74, 4.398], [9.236, 12.801, 4.613], [3.189, 6.278, 1.71], [6.743, 1.541, 11.462], [4.846, 11.272, 11.752]], "S": [[13.377, 9.906, 10.475], [2.863, 8.453, 1.935], [4.962, 7.067, 4.489], [5.482, 2.857, 10.059], [2.918, 10.596, 12.758], [11.719, 6.955, 10.986], [6.374, 6.622, 8.283], [13.614, 12.079, 13.366], [8.025, 8.052, 2.793], [2.12, 5.296, 3.522], [6.612, 10.815, 13.082], [0.504, 8.002, 5.021], [0.403, 0.708, 1.755], [12.176, 10.818, 5.461], [5.54, 10.505, 2.474], [12.835, 5.208, 6.953], [13.698, 2.85, 4.501], [5.751, 7.666, 11.347], [10.821, 6.101, 1.786], [10.872, 7.604, 4.566], [4.343, 0.287, 2.5], [6.894, 10.289, 5.694], [11.181, 13.857, 4.066], [8.23, 1.476, 6.907], [2.862, 0.279, 5.789], [2.095, 12.348, 9.066], [2.347, 7.477, 10.844], [8.398, 7.597, 13.5], [2.119, 5.906, 13.746], [5.306, 5.735, 1.324], [11.554, 8.356, 7.833], [11.157, 2.504, 1.662], [9.155, 11.3, 2.894], [9.394, 5.038, 6.891], [13.017, 4.96, 13.621], [11.291, 9.589, 13.494], [8.924, 3.803, 10.133], [7.831, 4.688, 3.643], [4.754, 3.06, 5.075]], "Sb": [[8.331, 7.239, 6.792], [13.123, 10.363, 2.69], [0.397, 1.952, 8.366], [10.189, 2.201, 3.999], [4.643, 13.907, 11.939], [7.503, 2.865, 13.688], [3.59, 0.535, 9.286], [13.407, 7.681, 9.318], [7.589, 3.748, 8.02], [11.796, 5.227, 4.636], [11.641, 13.112, 8.113], [9.4, 12.188, 11.967], [5.016, 12.283, 5.329], [7.671, 0.879, 3.504], [2.875, 8.784, 8.779], [1.736, 11.608, 3.196], [7.751, 0.184, 0.753], [0.298, 4.182, 10.151], [10.654, 0.453, 0.266], [4.931, 3.296, 1.081], [0.568, 13.481, 5.067], [6.11, 8.473, 13.723], [2.625, 0.6, 0.488], [0.947, 3.983, 6.395], [0.022, 11.599, 7.186], [4.155, 4.193, 11.772], [5.535, 9.864, 9.572], [13.657, 9.101, 0.061], [2.913, 10.303, 5.505], [5.41, 12.522, 8.148], [9.194, 9.982, 10.094], [9.418, 11.571, 7.058], [3.962, 6.35, 7.528], [12.05, 1.81, 11.893], [1.783, 2.485, 11.97], [12.22, 12.947, 10.954], [11.539, 1.991, 7.563], [8.199, 7.316, 11.081]]}}, "structure_relaxed_by_dft": {"cubic_cell_side_angstrom": 13.98, "positions_angstrom": {"Ge": [[13.026, 6.639, 1.208], [3.095, 1.71, 4.057], [1.778, 12.638, 12.939], [0.854, 13.896, 10.868], [12.432, 8.575, 5.883], [12.736, 12.68, 1.652], [6.086, 3.102, 3.28], [1.676, 3.92, 0.297], [10.25, 2.033, 10.011], [4.367, 9.106, 3.556], [10.855, 4.268, 0.232], [7.629, 10.103, 3.547], [0.044, 6.415, 3.566], [11.542, 9.16, 11.467], [0.944, 2.754, 2.896], [8.575, 0.22, 10.391], [2.926, 5.641, 9.738], [7.933, 13.543, 8.117], [7.289, 6.761, 4.239], [9.273, 12.861, 4.595], [3.139, 6.488, 1.579], [6.772, 1.57, 11.486], [4.874, 11.372, 11.722]], "S": [[13.466, 9.976, 10.559], [2.99, 8.686, 1.802], [5.079, 7.154, 4.411], [5.561, 2.899, 10.02], [2.956, 10.688, 12.724], [12.01, 6.963, 11.149], [6.364, 6.669, 8.188], [13.69, 11.943, 13.588], [8.183, 8.115, 2.699], [2.148, 5.462, 3.379], [6.633, 10.906, 13.068], [0.528, 7.881, 5.337], [0.341, 0.595, 1.798], [12.283, 10.799, 5.501], [5.701, 10.611, 2.484], [12.762, 5.157, 7.015], [13.479, 2.641, 4.771], [5.786, 7.768, 11.322], [10.871, 6.055, 1.726], [10.949, 7.551, 4.619], [4.124, 0.267, 2.556], [7.02, 10.327, 5.682], [11.176, 0.085, 4.371], [8.233, 1.489, 6.92], [2.851, 0.196, 5.825], [2.028, 12.629, 9.298], [2.475, 7.634, 10.779], [8.415, 7.588, 13.516], [2.117, 6.152, 13.627], [5.253, 5.832, 1.268], [11.606, 8.41, 7.935], [10.981, 2.378, 1.807], [9.398, 11.261, 2.92], [9.363, 4.967, 6.753], [13.289, 4.553, 0.247], [11.407, 9.499, 13.659], [8.947, 3.88, 10.109], [7.747, 4.672, 3.501], [4.633, 3.11, 5.024]], "Sb": [[8.39, 7.214, 6.682], [13.307, 10.129, 2.715], [0.366, 2.082, 8.486], [9.921, 2.218, 4.087], [4.622, 0.036, 11.887], [7.509, 2.955, 13.689], [3.661, 0.549, 9.191], [13.53, 7.767, 9.369], [7.57, 3.776, 8.007], [11.883, 5.113, 4.652], [11.685, 13.192, 8.204], [9.342, 12.204, 12.051], [5.071, 12.297, 5.256], [7.409, 0.717, 3.588], [2.948, 8.956, 8.703], [1.742, 11.542, 3.213], [7.581, 0.288, 0.745], [0.487, 4.421, 10.136], [10.489, 0.295, 0.401], [4.832, 3.428, 0.836], [0.577, 13.431, 5.08], [6.151, 8.526, 13.713], [2.55, 0.631, 0.628], [0.845, 4.005, 6.384], [13.934, 11.603, 7.246], [4.352, 4.367, 11.656], [5.575, 9.952, 9.529], [13.812, 9.007, 0.061], [3.014, 10.283, 5.483], [5.449, 12.561, 8.072], [9.369, 10.01, 10.167], [9.488, 11.613, 7.016], [3.986, 6.529, 7.356], [11.836, 1.723, 12.118], [1.977, 2.67, 11.837], [12.098, 12.978, 11.099], [11.594, 2.042, 7.645], [8.24, 7.4, 11.072]]}}, "run_times": ["melt and quench on a learned NEP in LAMMPS, and an anneal on PET-MAD-S 1.6, 6 runs (100 atoms): 1,055 to 1,118 s each on 4 vCPUs (AMD EPYC).", "r²SCAN+rVV10 relaxation in VASP, 6 runs (100 atoms): 286 to 1,461 s each on 16 vCPUs (AMD EPYC, Intel Xeon).", "r²SCAN response to a field in VASP, 3 runs (100 atoms): 1,315 to 5,783 s each on 16 vCPUs (AMD EPYC, Intel Xeon).", "r²SCAN+rVV10 elastic constants in VASP, 6 runs (100 atoms): 587 to 1,188 s each on 16 vCPUs (AMD EPYC, Intel Xeon).", "HSE06 levels in VASP, 4 runs (100 atoms): 130 to 217 s each on 16 vCPUs (AMD EPYC, Intel Xeon).", "r²SCAN optical spectrum in VASP, 4 runs (100 atoms): 365 to 644 s each on 16 vCPUs (AMD EPYC, Intel Xeon).", "r²SCAN response to a field in VASP, with no result: 106 s on 16 vCPUs (AMD EPYC).", "r²SCAN+rVV10 force constants in VASP, 2 runs (100 atoms): 745 to 936 s each on 16 vCPUs (AMD EPYC, Intel Xeon)."]}